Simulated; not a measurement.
{"property": "capture of carriers at a defect's level", "host": "Hf₀.₅Zr₀.₅O₂ in hafnia's polar orthorhombic form, with Hf and Zr in alternate (001) planes", "formula": "HfZrO4", "space_group": "Pc", "defect": "W on a site of Hf", "symbol": "W_Hf", "level": "(-3/-4)", "series": ["Capture at the levels of W_Hf in Hf₀.₅Zr₀.₅O₂ in hafnia's polar orthorhombic form, with Hf and Zr in alternate (001) planes", "Capture at the (-3/-4) level of W_Hf in Hf₀.₅Zr₀.₅O₂ in hafnia's polar orthorhombic form, with Hf and Zr in alternate (001) planes, alone and with a neighbouring defect", "Capture at the (-3/-4) level of defects on a site of Hf in Hf₀.₅Zr₀.₅O₂ in hafnia's polar orthorhombic form, with Hf and Zr in alternate (001) planes", "Capture at the (-3/-4) level of W on a cation's site, in several hosts"], "method": "Every value is calculated by DFT, and not measured, in our plane-wave PAW DFT code. Each is under its method's name: the screened hybrid HSE06; DD-r²SCAN, which is r²SCAN with a share of 1/ε∞ = 0.205 of unscreened exact exchange; the middle-range hybrid HISS; or plain r²SCAN, whose gap is too narrow. The cell has 144 sites, on r²SCAN's lattice, with one mean-value k-point and smooth cutoffs centred on 510 eV (HSE06 and HISS) and 540 eV (DD-r²SCAN and r²SCAN). Each charge's start came from a search of many sites, shapes and spins in r²SCAN and HSE06, on an earlier build. HSE06 relaxed those starts. To find two states that a downhill path joins, one charge's structure is then given the other charge and relaxed. Each method relaxed both states at those spins, and followed each along the line through the minima, with closed shells kept unpolarised. Lower electronic states were searched for at both minima's structures, and not at the other points. The points take a looser SCF tolerance than the default, which moved a test's energy by under 0.2 meV. Where the carrier leaves its orbital on the defect, the difference of the two curves is extended as a straight line. Levels have Kumagai and Oba's correction (Phys. Rev. B 89, 195205), and count from that method's own band edges. The ions beyond the cell are added, as a second vibration that a point charge displaces, to the relaxation energies, Huang–Rhys factors, light, barriers and cross-sections. Cross-sections follow Alkauskas, Yan and Van de Walle (Phys. Rev. B 90, 075202), on each method's anharmonic curves. All take HSE06's electron–phonon coupling with the bands within 26 meV of the edge, uncorrected for the cell's charge, and a point charge's Sommerfeld factor at HSE06's harmonic mean mass. That analysis is by our own code. There is no spin–orbit coupling, dispersion term, vibrational entropy or narrowing of the gap by vibrations.", "lab_check": {"result": "This kind missed most of the marks that were set before it was compared with measurements. Only its levels passed. The figures are HSE06's, mostly for Si, Ge and GaN, and no gate oxide or silicon nitride was checked.", "levels": "Passed in HSE06 and DD-r²SCAN, and missed in the other two. 55 of 57 were found, and missed by 0.13 eV on average (10% of the gap), and by up to 0.67. DD-r²SCAN's missed by 0.13, HISS's by 0.18 and r²SCAN's by 0.28. Differences within a host missed by 0.14 eV, which is 90% of their mean size, though those over 0.2 eV had the right sign in 93% of pairs. The only three in oxides (Ga₂O₃ and ZnO) were all about 0.4 eV too shallow (34 to 71% of their depth). HSE06's gaps of GaN and AlN are 8% too narrow, and the other hybrids' 5 to 16% too wide. Oxides' gaps may be further off.", "relaxation_energies": "Missed. 20 were too large by 0.17 eV on average (53% of the measured mean), as an offset and not a factor, and the other hybrids' were larger still. In GaN about 0.07 eV of that comes from how the measured ones are defined. Changes within a host were good to 28%, and those over 0.1 eV had the right sign in 96% of pairs. Ten phonon energies were 37% too low, largely as they leave out the ions beyond the cell.", "light": "Missed. All 16 energies were too low, by 0.45 eV on average (17%; DD-r²SCAN's missed by 12% and HISS's by 11%) and by up to 1.3 in ZnO, though changes over 0.2 eV within a host all had the right sign. Ten widths in GaN were within 11% on average, but their order was unreliable.", "cross_sections": "Missed badly. 30 of 44 got a value. The 16 that release under three times their relaxation energy were off by a median factor of 10, and by up to 10⁵. The other 14 were off by a median factor of about 6,000, and by up to 10¹⁰ or more, nearly all too low, as were all 7 at attractive centres.", "barriers": "Missed. The cross-sections' own had a value for only 11, which missed by 0.02 eV on average, or as much as their size. Of the 16 classical barriers on the curves, 8 were under 0.1 eV, and the rest were 0.12 to 2.3 eV. So a high barrier or a small cross-section here doesn't show that the real capture is slow."}, "known_error": "A random sample, of 69 levels of 25 defects, was repeated in HSE06 in a cell about twice as large, at one k-point. In gaps over 2 eV the levels moved by 0.3% of the gap on average, the relaxation energies by 1.5% of their mean and the barriers by 5% of theirs. In narrower gaps those were 1.3%, 7% and 27%, the last mostly in a few cases. Cross-sections typically moved under twofold, but at worst by over 10⁵ (in Ge). By the later, fuller set of those repeats, about one in nine distances between the minima, and one in seven Huang–Rhys factors, moved by 10% or more. Searching 26 crossings in all coordinates changed their barriers by about 20% of their mean, and lowered 5 by over 0.1 eV. In a small cell, VASP's HSE06 repeated 172 sums of the two relaxation energies to 0.3% of their mean in the wider gaps, and to 0.5% in the narrower. In one more it ended in another electronic state, and was 55% higher. A barrier that rests on an extended curve is rough. Searching 61 defects again, with three times the random moves, found a lower state at 7 of their 183 stable charges (4%).", "definitions": "Q is the mass-weighted distance along the straight line from the higher charge's minimum (x = 0) to the lower's (x = 1). A charge's relaxation energy is its energy at the other's structure above its own minimum. Its phonon energy is from the cell's curvature along Q about that minimum, and its Huang–Rhys factor counts the phonons in its relaxation. A barrier on the curves is the least classical energy at which the two states meet, with the carrier at its band's edge. Tunnelling or a crossing off the line can make a real activation energy far lower, and a repulsive centre's field adds to it. Marcus's is (released − λ)²/4λ, for the mean relaxation energy λ, where the two are within twofold. A capture is inverted if it releases more than the final charge's relaxation energy. Light's energies are vertical ones, between the level and that band's edge. They're given where they lie in the gap and both charges keep the carrier on the defect, and don't show that it glows. A width is at half height, for a Gaussian. It takes one vibration along the line for all those in the cell, and so is narrower than they would give wherever soft and stiff ones both take part. A cross-section is for direct capture by many phonons alone, into one final structure, and is the coefficient over √(3kT/m), with the density-of-states mass. It leaves out capture through excited or hydrogen-like states, other vibrations, Auger capture and light, so a real one can be far larger. The carrier is taken to be in its band, though many oxides trap holes by themselves. A host's atom between the sites, with an empty site beside it, has sometimes just swung aside by about 1 Å, with its bonds whole. A small v is a vacancy.", "notes_with_values_in_HSE06_unless_they_name_another_method": ["In this host HSE06 traps a hole with no defect, about 0.35 eV from its band's edge. So a defect binds one only by as much as its level is deeper than that.", "Some of these results are doubtful; see the notes after them."], "band_gap_eV": {"HSE06": 5.62, "DD-r²SCAN": 6.33, "HISS": 6.49, "r²SCAN": 4.47}, "level_above_valence_band_eV": {"HSE06": 5.37, "DD-r²SCAN": 5.88, "HISS": 6.22, "r²SCAN": 4.56}, "distance_between_the_minima_u½Å": {"HSE06": 7.41, "DD-r²SCAN": 7.36, "HISS": 7.27, "r²SCAN": 7.2}, "longest_move_of_an_atom_Å": {"HSE06": 0.47, "DD-r²SCAN": 0.46, "HISS": 0.45, "r²SCAN": 0.45}, "part_of_each_relaxation_energy_from_ions_beyond_the_cell_eV": 0.29, "states": [{"charge": -3, "net_spin_μB": 1, "structure_in_HSE06": "One W lies 0.71 Å from a 7-fold site of Hf, with 5 O at 2.04 to 2.31 Å and 1 Zr at 2.92 Å. Of the host's other atoms, these have drawn together: O–Hf from 3.44 to 2.62 Å.", "relaxation_energy_eV": {"HSE06": 1.18, "DD-r²SCAN": 1.24, "HISS": 1.32, "r²SCAN": 1.1}, "phonon_energy_meV": {"HSE06": 17, "DD-r²SCAN": 18, "HISS": 18, "r²SCAN": 18}, "Huang_Rhys_factor": {"HSE06": 54.0, "DD-r²SCAN": 57.0, "HISS": 59.0, "r²SCAN": 50.0}}, {"charge": -4, "net_spin_μB": 0, "structure_in_HSE06": "One W lies 0.74 Å from a 7-fold site of Hf, with 5 O at 2.03 to 2.39 Å and 1 Hf at 2.91 Å. Of the host's other atoms, these have drawn together: O–Hf from 3.44 to 2.70 Å.", "relaxation_energy_eV": {"HSE06": 0.82, "DD-r²SCAN": 0.83, "HISS": 0.87, "r²SCAN": 0.64}, "phonon_energy_meV": {"HSE06": 15, "DD-r²SCAN": 15, "HISS": 15, "r²SCAN": 14}, "Huang_Rhys_factor": {"HSE06": 39.0, "DD-r²SCAN": 40.0, "HISS": 42.0, "r²SCAN": 28.0}}], "electron_capture": {"reaction": "W_Hf(-3) + e⁻ → W_Hf(-4)", "centre": "repulsive", "energy_released_eV": {"HSE06": 0.25, "DD-r²SCAN": 0.45, "HISS": 0.28, "r²SCAN": -0.09}, "barrier_on_the_curves_eV": {"DD-r²SCAN": 0.08}, "Marcus's_barrier_eV": {"HSE06": 0.14, "DD-r²SCAN": 0.08, "HISS": 0.15, "r²SCAN": 0.27}, "absorbed_light_that_frees_the_carrier_eV": {"HSE06": 1.43, "DD-r²SCAN": 1.7, "HISS": 1.59, "r²SCAN": 1.0}, "doubts_on_the_cross_section": "A point charge overstates the repulsion of so heavy or weakly screened a carrier.", "direct_multiphonon_cross_section_at_300_K_cm²": {"HSE06": 3e-22, "DD-r²SCAN": 1.6e-20, "HISS": 2.5e-22, "r²SCAN": "under 1e-24"}, "its_range_among_the_hybrids_in_decades": 1.8, "in_HSE06": {"coupling_eV_per_u½Å": 0.008, "coupling_taken_at": "W_Hf(-4)", "Sommerfeld_factor_at_300_K": 1.6e-05, "coefficient_at_300_K_cm³_per_s": 2.6e-15, "cross_section_cm²": {"150 K": "under 1e-24", "450 K": 8.4e-21}, "its_activation_energy_near_300_K_eV": 0.24}}, "hole_capture": {"reaction": "W_Hf(-4) + h⁺ → W_Hf(-3)", "centre": "attractive", "energy_released_eV": {"HSE06": 5.37, "DD-r²SCAN": 5.88, "HISS": 6.22, "r²SCAN": 4.56}, "barrier_rests_on_an_extended_curve_in": "HSE06, DD-r²SCAN and r²SCAN", "barrier_on_the_curves_eV": {"HSE06": "over 2.5", "DD-r²SCAN": "over 2.5", "HISS": "over 2.5", "r²SCAN": "over 2.5"}, "Marcus's_barrier_eV": {"HSE06": "over 2.5", "DD-r²SCAN": "over 2.5", "HISS": "over 2.5", "r²SCAN": "over 2.5"}, "emitted_light_eV": {"HSE06": 4.19, "DD-r²SCAN": 4.63, "HISS": 4.9, "r²SCAN": 3.46}, "its_width_at_0_K_eV": {"HSE06": 0.41, "DD-r²SCAN": 0.41, "HISS": 0.42, "r²SCAN": 0.4}, "doubts_on_the_cross_section": "In HSE06 the capture releases over three times its relaxation energy, where one vibration gives far too little, and other routes usually take over. An attractive centre often captures much faster through its hydrogen-like states.", "direct_multiphonon_cross_section_at_300_K_cm²": {"HSE06": "under 1e-24", "DD-r²SCAN": "under 1e-24", "HISS": "under 1e-24", "r²SCAN": "under 1e-24"}, "in_HSE06": {"coupling_eV_per_u½Å": 0.0036, "coupling_taken_at": "W_Hf(-4)", "Sommerfeld_factor_at_300_K": 36.0}}, "agreement_between_methods": {"the_level_lies": {"in the gap's upper half": "HSE06, DD-r²SCAN and HISS", "outside the gap": "r²SCAN"}, "the_lower_barrier_on_the_curves_is": {"the electron's": "HSE06, DD-r²SCAN, HISS and r²SCAN"}, "the_electron's_capture_is": {"not inverted": "HSE06, DD-r²SCAN, HISS and r²SCAN"}, "the_hole's_capture_is": {"inverted": "HSE06, DD-r²SCAN, HISS and r²SCAN"}, "range_of_λ_among_the_hybrids_as_percent_of_its_mean": 9}, "atoms_in_HSE06": {"orbital_that_takes_the_carrier": "By Löwdin's projections at x = 0.5 and one k-point, which can make like atoms differ, it has 67% on W1 (mostly d), and 2% on the half of the atoms that is furthest from the defect.", "bonds_and_near_distances_that_change_most_Å_from_-3_to_-4": ["O9–Hf2 2.295 → 2.947", "O6–Hf3 3.348 → 2.994", "Zr2–O3 3.159 → 2.917", "Hf2–O8 2.139 → 2.378", "O9–Zr3 2.247 → 2.140", "Hf1–O7 2.421 → 2.527"], "columns": "atom | place at x = 0, in Å from the defect's middle | move to x = 1, in Å | moments at x = 0 and 1, in μB | Bader charges likewise", "nearest_atoms": ["W1 | 0.00 0.00 0.00 | -0.06 0.10 -0.02 | 0.85 0.00 | 1.33 1.03", "O1 | 1.28 0.65 -1.45 | 0.02 0.01 -0.06 | 0.04 0.00 | -1.34 -1.33", "O2 | -0.01 0.21 2.04 | 0.00 0.03 -0.05 | 0.01 0.00 | -1.32 -1.33", "O3 | -1.22 1.19 -1.22 | 0.06 -0.19 -0.26 | 0.02 0.00 | -1.35 -1.34", "O4 | 0.90 -1.80 0.80 | -0.05 0.02 -0.03 | 0.02 0.00 | -1.36 -1.37", "O5 | -1.70 -1.36 0.78 | -0.09 0.04 0.02 | 0.01 0.00 | -1.36 -1.36", "Hf1 | 2.16 2.06 -0.26 | -0.04 -0.04 0.01 | -0.01 0.00 | 2.58 2.51", "Zr1 | -0.59 2.17 2.06 | -0.03 0.01 0.06 | 0.00 0.00 | 2.54 2.47", "O6 | -2.46 1.30 1.43 | -0.12 0.07 0.32 | 0.02 0.00 | -1.37 -1.38", "Hf2 | -2.90 2.24 -0.45 | 0.35 -0.26 0.16 | 0.01 0.00 | 2.77 2.55", "Zr2 | -3.26 -0.45 -2.98 | 0.03 0.04 0.01 | 0.00 0.00 | 2.72 2.72", "O7 | 3.36 3.60 -1.70 | 0.03 0.04 -0.01 | 0.00 0.00 | -1.39 -1.39", "O8 | -4.33 3.24 0.78 | 0.01 -0.03 -0.06 | 0.00 0.00 | -1.39 -1.39", "O9 | -4.53 3.25 -1.72 | -0.12 0.12 -0.10 | 0.00 0.00 | -1.39 -1.35", "Hf3 | -2.93 2.25 4.60 | 0.00 -0.01 -0.01 | 0.00 0.00 | 2.76 2.76", "Zr3 | -3.26 4.59 -3.00 | 0.00 -0.04 0.05 | 0.00 0.00 | 2.73 2.73"]}, "curves_in_HSE06": {"columns": "x | Q in u½Å | the cell's energy in eV above its own minimum, of W_Hf(-3) | of W_Hf(-4). Brackets mark a point that the curve leaves out, as one charge's electrons are changing their state there or before it, and a dash one that wasn't obtained.", "points": ["-0.81 | -6.01 | 2.670 | (3.622)", "-0.65 | -4.79 | 1.453 | 2.350", "-0.46 | -3.43 | 0.634 | 1.455", "-0.32 | -2.37 | 0.266 | 1.016", "0.00 | 0.00 | 0.000 | 0.536", "0.25 | 1.85 | 0.098 | 0.371", "0.50 | 3.70 | 0.307 | 0.223", "0.75 | 5.56 | 0.564 | 0.073", "1.00 | 7.41 | 0.892 | 0.000", "1.37 | 10.13 | 1.705 | 0.253", "1.55 | 11.49 | 2.352 | 0.624", "1.79 | 13.25 | 3.525 | 1.426", "2.02 | 14.99 | (5.112) | 2.629"]}, "host_crystal": {"primitive_cell_Å": ["0.0000 5.0511 0.0000", "-0.0077 0.0000 5.0781", "5.2654 0.0000 -0.0080"], "supercell_matrix": [[-2, 1, -1], [1, -2, -1], [-1, -2, 1]], "nearest_image_Å": 12.5, "means_over_directions_in_r²SCAN": {"optical_permittivity": 4.88, "static_permittivity": 23.6, "mean_longitudinal_optical_phonon_meV": 83}, "masses_of_one_band_and_valley_in_HSE06": {"electron": {"density_of_states": 1.8, "harmonic_mean": 1.8}, "hole": {"density_of_states": 2.5, "harmonic_mean": 1.7}}}, "notes_on_the_results": {"notes_with_values_in_HSE06_unless_they_name_another_method": ["At the other charge's structure W_Hf(-4) has a lower electronic state than the one whose values are given: by 0.08 eV in r²SCAN (net spin 0 μB).", "In r²SCAN the level lies outside the gap, so one of the two charges would give up its carrier to a band."]}, "run_times": ["HSE06 relaxation and search for lower electronic states in our DFT code, 3 runs (144 atoms): 33 to 40 s each on one H100.", "HSE06 in our DFT code: both charges' relaxations, the points of both curves, and the searches for lower electronic states (144 atoms): 264 s on one H100.", "HSE06 relaxation of the perfect supercell, and band edges in the primitive cell, in our DFT code (144 atoms): 24 s on one H200.", "HSE06 electron–phonon couplings with the band edges in our DFT code (144 atoms): 62 s on one H100.", "DD-r²SCAN in our DFT code: both charges' relaxations, the points of both curves, and the searches for lower electronic states (144 atoms): 418 s on one H100.", "DD-r²SCAN relaxation of the perfect supercell, and band edges in the primitive cell, in our DFT code (144 atoms): 24 s on one H200.", "HISS in our DFT code: both charges' relaxations, the points of both curves, and the searches for lower electronic states (144 atoms): 354 s on one H100.", "HISS relaxation of the perfect supercell, and band edges in the primitive cell, in our DFT code (144 atoms): 34 s on one H200.", "r²SCAN in our DFT code: both charges' relaxations, the points of both curves, and the searches for lower electronic states (144 atoms): 717 s on 32 vCPUs (AMD EPYC).", "r²SCAN relaxation of the perfect supercell, and band edges in the primitive cell, in our DFT code (144 atoms): 17 s on 32 vCPUs (AMD EPYC)."]}